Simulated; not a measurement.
{"formula": "CsAgO", "space_group": "I4/mmm", "property": "infrared spectrum", "method": {"name": "r²SCAN+rVV10, from the harmonic vibrations at Γ and the Born charges, with the response to a field in r²SCAN", "program": "dft", "known_error": "In our tests of r²SCAN on 200 measured infrared and Raman lines of 41 crystals, half of the frequencies were within 1.6% and nine in ten within 7%, soft ones worst, but no intensity was compared with a measurement."}, "notes": ["Only a few kinds of bond are examined in naming a mode's motion, so it may also stretch others.", "The lines are at their harmonic, transverse frequencies. Stability away from Γ wasn't calculated. Intensities are areas, averaged over directions and for a mole of the formula as it's written. A relative one has the largest as 100, and is null where symmetry forbids the line. Brackets give the direction of the field that is absorbed. Only the main shares of the kinetic energy are given.", "The remaining notes are on the crystal's structure and ground state.", "A measured crystal that otherwise matches it is reported with a distortion to a lower symmetry, which the calculated one lacks.", "r²SCAN+rVV10 puts Cu's and Ag's filled d levels too high, so such a compound's gap is typically 0.8 to 1.5 eV too narrow, and can close."], "caution": "The crystal's structure or ground state is in some doubt; see the notes after the results.", "values": {"infrared_active_lines": 7, "strongest_line_cm-1": 504, "its_intensity_km_per_mol": 525, "total_intensity_km_per_mol": 702, "highest_polar_longitudinal_frequency_cm-1": 545, "lines": [{"frequency_cm-1": 33, "symmetry": "Eg", "relative_intensity": null, "raman_active": true, "kinetic_energy": "Ag 46%, Cs 45%"}, {"frequency_cm-1": 48, "symmetry": "B1g", "relative_intensity": null, "raman_active": true, "kinetic_energy": "Cs 88%"}, {"frequency_cm-1": 50, "symmetry": "A2g", "relative_intensity": null, "raman_active": false, "kinetic_energy": "Cs 64%, Ag 27%"}, {"frequency_cm-1": 57, "symmetry": "B2g", "relative_intensity": null, "raman_active": true, "kinetic_energy": "Ag 54%, Cs 46%"}, {"frequency_cm-1": 60, "symmetry": "Eu (⊥ c)", "relative_intensity": 1, "raman_active": false, "kinetic_energy": "Cs 88%"}, {"frequency_cm-1": 70, "symmetry": "A2g", "relative_intensity": null, "raman_active": false, "kinetic_energy": "Ag 51%, Cs 36%", "motion": "turns Ag₄O₄ groups"}, {"frequency_cm-1": 75, "symmetry": "B2u", "relative_intensity": null, "raman_active": false, "kinetic_energy": "Cs 90%"}, {"frequency_cm-1": 77, "symmetry": "A1g", "relative_intensity": null, "raman_active": true, "kinetic_energy": "Cs 100%"}, {"frequency_cm-1": 84, "symmetry": "Eu (⊥ c)", "relative_intensity": 6, "raman_active": false, "kinetic_energy": "Cs 58%, Ag 40%"}, {"frequency_cm-1": 84, "symmetry": "A2u (∥ c)", "relative_intensity": 4, "raman_active": false, "kinetic_energy": "Ag 51%, Cs 47%"}, {"frequency_cm-1": 87, "symmetry": "Eg", "relative_intensity": null, "raman_active": true, "kinetic_energy": "Cs 53%, Ag 46%"}, {"frequency_cm-1": 87, "symmetry": "B1u", "relative_intensity": null, "raman_active": false, "kinetic_energy": "Ag 100%", "motion": "bends Ag₄O₄ groups"}, {"frequency_cm-1": 91, "symmetry": "B2g", "relative_intensity": null, "raman_active": true, "kinetic_energy": "Cs 54%, Ag 46%"}, {"frequency_cm-1": 118, "symmetry": "B1g", "relative_intensity": null, "raman_active": true, "kinetic_energy": "Ag 68%, O 20%", "motion": "bends Ag₄O₄ groups"}, {"frequency_cm-1": 120, "symmetry": "A1g", "relative_intensity": null, "raman_active": true, "kinetic_energy": "Ag 100%", "motion": "bends Ag₄O₄ groups"}, {"frequency_cm-1": 139, "symmetry": "Eu (⊥ c)", "relative_intensity": 3, "raman_active": false, "kinetic_energy": "Ag 87%", "motion": "bends Ag₄O₄ groups"}, {"frequency_cm-1": 142, "symmetry": "B2u", "relative_intensity": null, "raman_active": false, "kinetic_energy": "O 90%", "motion": "bends Ag₄O₄ groups"}, {"frequency_cm-1": 198, "symmetry": "Eg", "relative_intensity": null, "raman_active": true, "kinetic_energy": "O 90%", "motion": "bends Ag₄O₄ groups"}, {"frequency_cm-1": 236, "symmetry": "A2u (∥ c)", "relative_intensity": 19, "raman_active": false, "kinetic_energy": "O 92%", "motion": "bends Ag₄O₄ groups"}, {"frequency_cm-1": 441, "symmetry": "Eu (⊥ c)", "relative_intensity": 0, "raman_active": false, "kinetic_energy": "O 100%", "motion": "stretches Ag–O"}, {"frequency_cm-1": 457, "symmetry": "B2g", "relative_intensity": null, "raman_active": true, "kinetic_energy": "O 100%", "motion": "stretches Ag–O"}, {"frequency_cm-1": 467, "symmetry": "A2g", "relative_intensity": null, "raman_active": false, "kinetic_energy": "O 78%, Ag 22%", "motion": "stretches Ag–O antisymmetrically"}, {"frequency_cm-1": 477, "symmetry": "A1g", "relative_intensity": null, "raman_active": true, "kinetic_energy": "O 100%", "motion": "stretches Ag–O symmetrically"}, {"frequency_cm-1": 504, "symmetry": "B1g", "relative_intensity": null, "raman_active": true, "kinetic_energy": "O 77%, Ag 23%", "motion": "stretches Ag–O"}, {"frequency_cm-1": 504, "symmetry": "Eu (⊥ c)", "relative_intensity": 100, "raman_active": false, "kinetic_energy": "O 80%, Ag 20%", "motion": "stretches Ag–O"}]}, "structure": {"cell": {"a": 10.131, "c": 6.129}, "sites": [["Cs", "8i", 0.3036, 0, 0], ["Ag", "8h", 0.3572, 0.3572, 0], ["O", "8j", 0.2144, 0.5, 0]], "relaxed_in": "r²SCAN+rVV10", "starting_structure": "a measured one from the Crystallography Open Database"}, "ground_state": {"method": "r²SCAN+rVV10", "program": "dft", "energy_above_hull_meV_per_atom": 0, "magnetic_order": "none"}, "notes_on_the_results": {"notes": ["By symmetry, the optical modes are 3A1g + 3B1g + 3B2g + 3Eg, seen in Raman spectra alone; 2A2u + 5Eu, seen in infrared spectra alone; and 3A2g + B1u + 2B2u, seen in neither.", "The Born charges, as means over directions and each element's atoms, are 1.39 for Cs, 0.43 for Ag and −1.82 for O. A line's dipole needn't follow from the mean Born charges, since their principal values run from −0.23 to 1.73 for Ag and from −2.15 to −1.29 for O.", "The remaining notes are on the crystal's structure and ground state.", "The crystal's relaxation began in space group I4/m with 12 atoms in the primitive cell, and ended within 0.03 Å of the higher symmetry of space group I4/mmm.", "Learned potentials relaxed some other structures of this formula and put them higher, and DFT didn't calculate them, so one may still be lower."]}, "run_times": {"this_property": ["r²SCAN+rVV10 finite-difference Γ-point phonons with their ground state (12 atoms, 45 k-points): 28 s on 16 vCPUs (AMD EPYC).", "r²SCAN DFPT permittivity and Born charges with their ground state (12 atoms, 45 k-points, further k-points of its own for the field's response): 19 s on 16 vCPUs (AMD EPYC).", "Together these used 13 vCPU-minutes."]}}